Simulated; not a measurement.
{"formula": "C9H7FeO4", "space_group": "P-1", "property": "refractive index and optical absorption", "method": {"name": "r²SCAN+rVV10 by independent particles, moved to HSE06's gap, without excitons, local fields, phonons or spin–orbit coupling", "program": "dft"}, "notes": ["The onsets rest on HSE06's gap, which is too narrow in such crystals, and leave out excitons, which lower a real edge and so take back much of that error, or reverse it. In our two tests, that gap lay 0.3 and 0.4 eV above the measured edge of absorption.", "Coordinates of k are in the reciprocal axes of the conventional cell.", "The remaining notes are on the crystal's structure and ground state.", "In a crystal of molecules, the gap in r²SCAN+rVV10 was typically 35 to 45% narrower than by G₀W₀ in our tests."], "caution": "Some of these results are doubtful; see the notes after them.", "structure": {"cell": {"a": 6.449, "b": 6.648, "c": 9.909, "alpha": 88.9, "beta": 87.16, "gamma": 74.06}, "sites": [["Fe", "2i", 0.0013, 0.4863, 0.3743], ["H", "2i", 0.1071, 0.4787, 0.8954], ["H", "2i", 0.178, 0.8014, 0.7539], ["H", "2i", 0.1693, 0.0342, 0.3948], ["H", "2i", 0.1719, 0.0232, 0.9816], ["H", "2i", 0.3845, 0.9538, 0.0977], ["H", "2i", 0.411, 0.8169, 0.942], ["H", "2i", 0.4512, 0.2607, 0.3473], ["C", "2i", 0.0038, 0.4215, 0.1715], ["C", "2i", 0.033, 0.7506, 0.7545], ["C", "2i", 0.1489, 0.1644, 0.3251], ["C", "2i", 0.1669, 0.6027, 0.4873], ["C", "2i", 0.1893, 0.2756, 0.6485], ["C", "2i", 0.2129, 0.4402, 0.2028], ["C", "2i", 0.2983, 0.8962, 0.0223], ["C", "2i", 0.3, 0.2815, 0.2992], ["C", "2i", 0.3247, 0.5899, 0.1476], ["O", "2i", 0.1918, 0.752, 0.0847], ["O", "2i", 0.3013, 0.6926, 0.4759], ["O", "2i", 0.3112, 0.1162, 0.6679], ["O", "2i", 0.4831, 0.4321, 0.8446]], "relaxed_in": "r²SCAN+rVV10", "starting_structure": "a measured one from the Crystallography Open Database"}, "values": {"refractive_index_at_long_wavelengths": 1.88, "electronic_permittivity": 3.52, "refractive_index_at_589_nm": 1.94, "refractive_index_at_589_nm_by_polarisation": {"at 34° from a": 1.88, "at 13° from b": 1.91, "at 38° from c": 2.04}, "birefringence_at_long_wavelengths": 0.107, "birefringence_at_589_nm": 0.164, "abbe_number": 16, "onset_of_direct_absorption_at_1_per_μm_eV": 3.19, "onset_above_band_gap_eV": 0.03, "onset_of_direct_absorption_at_10_per_μm_eV": 3.73, "direct_absorption_at_589_nm_per_μm": 0, "efficiency_of_an_ideal_solar_cell_0.5_μm_thick_by_direct_absorption_percent": 1.6}, "ground_state": {"method": "r²SCAN+rVV10", "program": "dft", "energy_above_hull_meV_per_atom": 270, "magnetic_order": "none"}, "notes_on_the_results": {"notes": ["The shift to HSE06's gap, of 1.02 eV, is probably set by d or f levels. It would then be false for the other transitions, and this spectrum far from the real one.", "Every transition is moved up by 1.02 eV, which makes the least direct gap 3.19 eV, as in HSE06. The band gap in HSE06 is 3.16 eV, and without phonons nothing is absorbed between the two.", "The transition across r²SCAN+rVV10's least direct gap, at a point near k = (0.27, −0.09, 0.21), is weak: its Kane energy 2|p|²/m is 0.02 eV, as a mean over polarisations. No transition at that point up to 3.0 eV higher has a mean Kane energy of 1 eV.", "Some polarisation reaches 1 per μm at 3.19 eV, but from 3.40 to 3.68 eV none does, and only at 4.40 eV do they all. The first polarisation lies at 42° from c and the last at 54° from c, 67° apart. In between, the strongest absorption falls back to 0.00 per μm, at 3.55 eV.", "Up to 10 eV, the mean ε₂, smoothed by 0.1 eV, has 8 peaks, of which the lowest in energy and the most prominent are 3.5 at 3.9 eV, 1.4 at 4.3 eV, 4.9 at 7.2 eV and 2.8 at 8.6 eV.", "Sunlight (AM1.5G) offers 1.2 mA/cm² above the band gap of 3.16 eV, of which a film 500 nm thick on a mirror, with no reflection at its front, absorbs 0.6. With only the radiative loss of a perfect absorber with that gap, a film's efficiency would be 1.6%.", "A weaker band lies below the main absorption, and the onset at 1 per μm may be either's.", "If this gap lies between the filled and the empty d levels of Fe, HSE06 may overstate it, since in pyrite it sets such levels over 1 eV farther apart than GW does (Zhang and Jiang, 2021, Front. Chem. 9, 747972). The onsets would then be too high, and the index too low."], "on_the_method": {"known_error": "In our test on pyrite, in which so large a shift was set by d levels, this method put the edge of absorption over 1 eV too high."}}, "run_times": {"this_property": ["HSE06 single point with band energies (42 atoms, 24 k-points, bands at 7 k-points): 30 s on 16 vCPUs (Intel Xeon).", "r²SCAN+rVV10 single point with independent-particle optics (42 atoms, 48 k-points, 24-point k-mesh for the optics, 193 bands, k·p interpolation between the k-points): 36 s on 16 vCPUs (Intel Xeon).", "r²SCAN+rVV10 single point with independent-particle optics (42 atoms, 48 k-points, 1 k-point for the optics, 65 empty bands): 25 s on 16 vCPUs (AMD EPYC).", "Together these used 24 vCPU-minutes."]}}